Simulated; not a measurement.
{"formula": "CaMnF6", "space_group": "C2/m", "property": "Bader charges", "method": {"name": "r²SCAN+U (U = 1.7 eV on Mn), with Bader's analysis of the density", "program": "our DFT code", "known_error": "In our tests on over 100 crystals, our DFT code's and VASP's mean charges of an element differed by 0.01 e in the median, and by about 0.3 e at most, in perchlorates, where our DFT code's match a calculation with all the electrons."}, "notes": ["A Bader charge is not an oxidation state: in a salt it's usually smaller, and in an alloy it also counts how the atoms share the space.", "Our own script averages the atoms' charges, and gives any maximum of the density on a bond between two like atoms of a non-metal or metalloid to those atoms.", "The remaining notes are on the crystal's structure and ground state.", "In our tests on five chlorides and bromides, the gap in r²SCAN with a U was up to 1.5 eV too narrow. We have tested no fluoride, whose gap may be several eV too narrow.", "r²SCAN+U can choose the wrong magnetic order, or give one to a crystal that really has none."], "caution": "The crystal's structure or ground state is in some doubt; see the notes after the results.", "values": {"mean_charges_e": {"Ca": 1.73, "Mn": 2.31, "F": -0.67}, "mean_basin_volumes_Å3": {"Ca": 12.1, "Mn": 6.1, "F": 16.0}}, "structure": {"cell": {"a": 9.417, "b": 5.731, "c": 5.469, "beta": 124.72}, "sites": [["Ca", "2a", 0, 0, 0], ["Mn", "2d", 0, 0.5, 0.5], ["F", "4i", 0.2798, 0, 0.3948], ["F", "8j", 0.0558, 0.2771, 0.7746]], "relaxed_in": "r²SCAN+U (U = 1.7 eV on Mn)", "starting_structure": "a calculated one from the Alexandria database"}, "ground_state": {"method": "r²SCAN+U", "program": "our DFT code", "energy_above_hull_meV_per_atom": 6, "magnetic_order": "antiferromagnetic", "kind_of_order_is_decided_in_this_method": false}, "notes_on_the_results": {"notes": ["The basins leave out 6% of the cell, where the density is under 0.001 electrons per bohr³.", "The remaining notes are on the crystal's structure and ground state.", "The crystal's relaxation moved far from the starting structure.", "The crystal lies 6 meV per atom above another structure of this formula, one from the Materials Project in space group R-3.", "The magnetic order is undecided, since the lowest states are too close to rank with confidence.", "The gap depends on the order: in r²SCAN+U and on the same k-points, another state, with a net moment of 3.0 μB per formula unit, has a gap that is 0.08 eV narrower."]}, "run_times": {"this_property": ["Our DFT code, r²SCAN+U single point with Bader charges (16 atoms, 192 k-points, spin-polarised): 37 s on 16 vCPUs (AMD EPYC)."]}}